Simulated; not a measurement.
{"formula": "CaScZr2N4", "space_group": "Imma", "property": "optical response and colour of a metal", "method": {"name": "r²SCAN", "program": "dft", "known_error": "In our tests on 21 metals, its reflectance near 633 nm missed the measured one by 4 percentage points in the median, but by 19 to 28 in copper, TiN and AuAl₂, and in an earlier test by 38 in VN."}, "notes": ["The spectrum is that of independent particles, without local fields or spin–orbit coupling. The free electrons' damping isn't calculated, but taken as 0.1 eV. The transitions between bands are smeared by 0.1 eV, and their lifetimes, which would smooth peaks and dips, are left out.", "A reflectance is a flat surface's at normal incidence, and the colour is that of its mirror reflection in daylight. They and ε are means over polarisations. The film is free-standing and has that mean ε, and the sunlight is AM1.5G. The sphere is far smaller than the wavelength, and a value for a range is a mean over photon energy. The dip is the lowest clear local minimum from 390 to 750 nm, and its place is only rough.", "The lowest plasmon is taken as the first energy at which ε₁ rises through zero with an ε₂ under 2, or under 5 if that zero is sharp. The strongest peak of energy loss can lie far higher."], "structure": {"cell": {"a": 6.516, "b": 6.58, "c": 9.262}, "sites": [["Ca", "4c", 0.25, 0.25, 0.25], ["Sc", "4a", 0, 0, 0], ["Zr", "4b", 0, 0, 0.5], ["Zr", "4d", 0.25, 0.25, 0.75], ["N", "8h", 0, 0.019, 0.7469], ["N", "8i", 0.2476, 0.25, 0.5078]], "relaxed_in": "r²SCAN", "starting_structure": "a calculated one from the Alexandria database"}, "values": {"unscreened_plasma_energy_of_free_electrons_eV": 4.68, "least_unscreened_plasma_energy_over_polarisations_eV": 4.49, "polarisation_of_plasmon_and_onset": "none, as they are those of the mean ε", "lowest_plasmon_eV": 1.72, "interband_onset_eV": null, "width_of_clear_window_above_plasmon_eV": 0.84, "reflectance_percent": {"450 nm": 25, "550 nm": 13, "633 nm": 5, "650 nm": 3}, "permittivity_at_633_nm": {"ε1": 2.2, "ε2": 0.56}, "dip_in_reflectance": {"wavelength_nm": 670, "reflectance_percent": 2}, "interband_ε2": {"0.5 eV": 1.8, "0.75 eV": 0.55, "1 eV": 0.47, "1.25 eV": 1.9, "1.5 eV": 0.62, "2 eV": 0.26, "3 eV": 4.9, "5 eV": 4.3}, "colour_CIELAB": {"L*": 42, "a*": -6, "b*": -24, "C*": 25}, "sunlight_absorbed_by_an_opaque_piece_percent": 54, "daylight_through_a_10_nm_film_percent": 90, "width_of_hyperbolic_range_eV": 0.0, "absorption_of_a_small_sphere_in_water_um2_per_um3": {"400 to 700 nm": 4.3, "700 to 1350 nm": 30}, "mean_interband_ε2_from_800_to_2500_nm": 0.97}, "ground_state": {"method": "r²SCAN", "program": "dft", "energy_above_hull_meV_per_atom": 32, "magnetic_order": "none"}, "notes_on_the_results": {"notes": ["The free electrons' plasma energy is 4.68 eV (4.8 along a, 4.8 along b and 4.5 along c). With the transitions between bands, the lowest plasmon lies at 1.72 eV, where the mean ε₁ rises through zero and ε₂, with the free electrons' part, is 0.80. By axis, the lowest plasmons are: 1.69 eV along a, 1.75 eV along b and 1.72 eV along c.", "Up to 8 eV, the mean ε₂ of the transitions between bands has local peaks of 1.9 at 1.2 eV, 6.3 at 3.4 eV and 8.3 at 7.4 eV. It is already over 1 at 0.3 eV, the lowest energy that is looked at, so no onset is given. But it falls under 1 higher up. Counting only energies below 5 eV, it stays there longest from 1.39 eV, and that stretch ends at 2.56 eV. It stays under 1 from the plasmon up to 2.56 eV, which is a clear window of 0.84 eV.", "At 633 nm, depending on the polarisation, it reflects 5% along a, 3% along b and 5% along c, a contrast of 3 points by the unrounded values.", "Between 0.5 and 5 eV, a small sphere of it in water absorbs with its most prominent peak at 1.46 eV, where its cross-section for each volume is 122 μm² per μm³ and ε is −3.7 + 0.86i for the polarisation that absorbs most. The sphere's plasmon needs ε₁ near −3.5 and a small ε₂.", "From 1.69 eV to 1.75 eV, ε₁ is negative for one polarisation and positive for another. But to count as hyperbolic it has to be larger in size than ε₂ in both, and no such range is 0.05 eV wide. Within that stretch it comes nearest at 1.72 eV, where ε is 0.33 + 0.68i along a, −0.32 + 0.57i along b and −0.02 + 1.2i along c."]}, "run_times": {"this_property": ["r²SCAN single point with independent-particle optics (16 atoms, 300 k-points, 150-point k-mesh for the optics, 171 bands, k·p interpolation between the k-points): 2.4 min on 4 vCPUs (AMD EPYC)."]}}